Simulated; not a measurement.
{"formula": "Ni6AlAs", "space_group": "P4/mmm", "property": "relaxed structure and formation energy", "method": {"name": "r²SCAN", "program": "dft", "known_error": "On alloys and other crystals with few anions or none in our tests, it missed measured formation enthalpies by 0.05 eV per atom and volumes by 1.5% on average. Its competing phases and elements may have used any of our builds. Put on one zero, their energies agreed within 0.13 meV per atom in nine of ten, but about one magnetic run in fifty ended in another state."}, "notes": ["A learned potential took the relaxation's first steps, and DFT finished it. No distortion of lower symmetry was looked for, except any that an order of spins or orbitals brings, so the crystal may be unstable against one.", "The hull is built from a list of measured and predicted phases of these elements, in the same method. Most of those were relaxed by a learned potential and then loosely by DFT, which in a few left the potential's cell as it was.", "In our tests the cohesive energies of 22 transition metals missed by 0.4 eV per atom on average, and a compound carries its elements' errors in proportion.", "The states at the Fermi level are averaged over about 0.1 eV.", "A label such as Ni1 counts that element's sites, in the structure's order.", "The formation energy is relative to ferromagnetic fcc Ni, fcc Al and black As (not its usual form).", "Our list of phases has no other structure of this formula, so none was compared."], "caution": "Some of these results are doubtful; see the notes after them.", "values": {"formation_energy_eV_per_atom": -0.289, "energy_above_hull_meV_per_atom": 34, "cohesive_energy_eV_per_atom": 4.59, "band_gap_eV": 0.0, "states_at_fermi_level_per_eV_per_atom": 0.56, "unenhanced_sommerfeld_coefficient_mJ_per_K2_per_mol_of_atoms": 1.32, "density_g_per_cm3": 8.56, "volume_Å3_per_atom": 11.02, "magnetic_order": "ferromagnetic", "kind_of_order_is_decided_in_this_method": false, "net_moment_μB_per_formula_unit": 0.36, "dimensions_of_bonding": 3, "is_polar": false, "nearest_neighbours_Å": {"Ni–Al": 2.49, "Ni–Ni": 2.49, "Ni–As": 2.5}, "neighbours": {"Ni1": "8 Ni at 2.50 Å, 2 Al at 2.50 Å and 2 As at 2.50 Å", "Ni2": "8 Ni (2 at 2.49, 4 at 2.50 and 2 at 2.51 Å), 2 Al at 2.49 Å and 2 As at 2.50 Å", "Al": "12 Ni (8 at 2.49 and 4 at 2.50 Å) [cuboctahedron]", "As": "12 Ni at 2.50 Å [AsNi₁₂ cuboctahedron]"}, "shortest_distances_of_other_pairs_Å": {"Al–Al": 3.52}, "lowest_mixture_of_other_formulas": [{"formula": "Ni5AlAs", "space_group": "P4/mmm", "share_of_atoms": 0.875, "formation_energy_eV_per_atom": -0.369, "structure_is_by_analogy": true}, {"formula": "Ni", "share_of_atoms": 0.125}], "energy_above_that_mixture_meV_per_atom": 34}, "structure": {"cell": {"a": 5.001, "c": 3.524}, "sites": [["Ni", "2e", 0, 0.5, 0.5], ["Ni", "4j", 0.2488, 0.2488, 0], ["Al", "1b", 0, 0, 0.5], ["As", "1d", 0.5, 0.5, 0.5]], "relaxed_in": "r²SCAN", "before_relaxation": {"source": "a calculated one from the Alexandria database", "space_group": "P4/mmm", "cell": {"a": 5.054, "c": 3.573}, "sites": [["Ni", "2e", 0, 0.5, 0.5], ["Ni", "4j", 0.2485, 0.2485, 0], ["Al", "1b", 0, 0, 0.5], ["As", "1d", 0.5, 0.5, 0.5]]}}, "notes_on_the_results": {"notes": ["The relaxed crystal is itself among the listed phases, one from Alexandria.", "The magnetic order is undecided, since the lowest states are too close to rank with confidence. DFT often gives a metal weak moments that the real one lacks, so this one's may not be real."]}, "run_times": {"relaxation_and_ground_state": ["The learned potential PET-OMat, first guess at the structure, which DFT may not use (8 atoms): 13 s on 4 vCPUs (AMD EPYC).", "r²SCAN single point, 11 runs: from 8 s (8 atoms, 350 k-points, light settings) to 31 s (16 atoms, 192 k-points, spin-polarised, light settings) on 4 vCPUs (AMD EPYC), summing to 3.2 min.", "r²SCAN single point (16 atoms, 192 k-points, spin-polarised, light settings): 12 s on 16 vCPUs (AMD EPYC).", "r²SCAN relaxation (8 atoms, 432 k-points, spin-polarised, 5 steps): 11 s on 16 vCPUs (AMD EPYC).", "r²SCAN single point with band energies (8 atoms, 980 k-points, bands at 249 k-points, spin-polarised): 15 s on 16 vCPUs (AMD EPYC).", "Together these used 24 vCPU-minutes."]}}